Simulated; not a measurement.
{"formula": "CaAg2ZnF8", "space_group": "P-1", "property": "electronic permittivity and Born charges", "method": {"name": "HSE06 perturbation theory, with the ions held, on the structure from r²SCAN, in its magnetic order", "program": "dft", "known_error": "In our tests of HSE06 on 15 magnetic insulators, beside four in which it gave no value or didn't finish, the electronic permittivity was typically 6% from the measured one, and no crystal's mean error was much over 10%, except in two compounds of Eu, whose values were 20 and 51% too high, but no tested crystal had a moment on a 4d or 5d metal."}, "notes": ["The indices and the reflectance, at normal incidence, hold well below the gap and above the vibrations, and the polarisability is by Clausius and Mossotti's relation. A single permittivity is a mean over directions, and the single index and the reflectance follow from the mean electronic permittivity. The principal indices are listed lowest first, and the birefringence is their spread.", "Tensors have x along a and y in the plane of a and b, and a Born tensor is that of the atom at its site's listed position, with a row for each direction of the field. An element's sites are numbered in the structure's order.", "The structure's stability wasn't tested in HSE06.", "The remaining notes are on the crystal's structure and ground state.", "r²SCAN can choose the wrong magnetic order, or give one to a crystal that really has none."], "caution": "Some of these results are doubtful; see the notes after them.", "values": {"electronic_permittivity": 2.63, "refractive_index": 1.62, "principal_refractive_indices": [1.491, 1.67, 1.693], "birefringence": 0.202, "reflectance_below_the_gap": 0.056, "electronic_polarisability_Å3_per_formula_unit": 14.4, "electronic_permittivity_tensor": [[2.62, -0.16, -0.23], [-0.16, 2.63, -0.21], [-0.23, -0.21, 2.63]], "born_charges_e": [{"site": "Ag", "mean": 2.21, "tensor": [[2.14, -0.3, -0.37], [-0.33, 2.17, -0.36], [-0.26, -0.25, 2.33]]}, {"site": "Ca", "mean": 2.54, "tensor": [[2.54, 0.16, -0.05], [0.2, 2.52, -0.04], [-0.24, -0.21, 2.57]]}, {"site": "Zn", "mean": 2.53, "tensor": [[2.61, 0.04, 0.05], [0.11, 2.62, 0.03], [-0.24, -0.21, 2.35]]}, {"site": "F1", "mean": -1.21, "tensor": [[-1.29, 0.59, -0.08], [0.57, -1.24, 0.02], [-0.08, 0.04, -1.1]]}, {"site": "F2", "mean": -1.2, "tensor": [[-1.18, 0.58, 0.02], [0.57, -1.33, -0.09], [0.05, -0.1, -1.1]]}, {"site": "F3", "mean": -1.13, "tensor": [[-1.14, -0.53, 0.2], [-0.53, -1.1, 0.21], [0.23, 0.23, -1.16]]}, {"site": "F4", "mean": -1.2, "tensor": [[-1.1, -0.45, 0.23], [-0.45, -1.07, 0.22], [0.29, 0.29, -1.43]]}]}, "structure": {"cell": {"a": 4.953, "b": 4.991, "c": 6.961, "alpha": 85.97, "beta": 86.69, "gamma": 87.41}, "sites": [["Ag", "2i", 0.4889, 0.4889, 0.2632], ["Ca", "1a", 0, 0, 0], ["Zn", "1b", 0, 0, 0.5], ["F", "2i", 0.1821, 0.8012, 0.732], ["F", "2i", 0.1847, 0.8038, 0.2732], ["F", "2i", 0.2843, 0.267, 0.4855], ["F", "2i", 0.3189, 0.2993, 0.9709]], "relaxed_in": "r²SCAN", "starting_structure": "a calculated one from the Alexandria database"}, "ground_state": {"method": "r²SCAN", "program": "dft", "energy_above_hull_meV_per_atom": 57, "magnetic_order": "antiferromagnetic"}, "notes_on_the_results": {"notes": ["Where the gap without exact exchange is narrow or closed, as it is here, HSE06's electronic permittivity can be far off.", "The remaining notes are on the crystal's structure and ground state.", "Without a U, the gap in r²SCAN of a compound with moments on an open d shell can be several times too narrow."]}, "run_times": {"this_property": ["HSE06 single point (24 atoms, 30 k-points, spin-polarised): 39 s on 16 vCPUs (AMD EPYC).", "HSE06 DFPT permittivity and Born charges with their ground state (24 atoms, 30 k-points, further k-points of its own for the field's response, spin-polarised): 17 min on 32 vCPUs (Intel Xeon).", "Together these used 9.3 vCPU-hours."]}}